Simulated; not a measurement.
{"formula": "Fe2CrAl", "space_group": "Fm-3m", "property": "plasma frequency and Fermi velocity", "method": {"name": "r²SCAN", "program": "The DFT code and BoltzTraP2 26.3.1", "known_error": "In our tests on 28 metals, its plasma frequencies missed the measured ones by 13% in the median and were mostly too high, most of all in the magnets Fe and FeSn, at 1.7 and 2.6 times the measured."}, "notes": ["BoltzTraP2 interpolated the bands from 205 irreducible k-points. The sums over the Fermi surface are at 300 K, without spin–orbit coupling, averaged over magnetic domains. The plasma frequency is Drude's, unscreened. All electrons are taken to have one mean free path λ, which isn't calculated. Correlations that make electrons heavier are left out.", "These are the figures of the magnetic order that is given, and can change much with that order.", "The remaining notes are on the crystal's structure and ground state.", "r²SCAN puts the magnetic metals Cr, Fe and Co too low in energy beside many of their compounds, so one that has been made can seem unstable, most of all where that element is among its competing phases.", "r²SCAN can give a metal moments that are too large, or that the real one lacks, and can choose the wrong order."], "caution": "The crystal's structure or ground state is in some doubt; see the notes after the results.", "structure": {"cell": {"a": 5.778}, "sites": [["Fe", "8c", 0.25, 0.25, 0.25], ["Cr", "4a", 0, 0, 0], ["Al", "4b", 0.5, 0.5, 0.5]], "relaxed_in": "r²SCAN", "starting_structure": "a calculated one from the Materials Project"}, "values": {"plasma_frequency_eV": 3.45, "rms_fermi_velocity_1e5_m_per_s": 3.17, "resistivity_times_mean_free_path_1e-16_ohm_m2": 14.4}, "ground_state": {"method": "r²SCAN", "program": "dft", "energy_above_hull_meV_per_atom": 176, "magnetic_order": "antiferromagnetic"}, "notes_on_the_results": {"notes": ["The remaining notes are on the crystal's structure and ground state.", "In its magnetic order, a distortion strains the crystal by up to 0.6% and shifts atoms by up to 0.06 Å, which is averaged out in the structure that is given."]}, "run_times": {"this_property": ["r²SCAN single point with band energies, 3 runs (8 atoms, 864 k-points, spin-polarised): from 31 s (bands at 205 k-points) to 79 s (bands at 320 k-points) on 16 vCPUs (AMD EPYC), summing to 2.7 min.", "BoltzTraP2, band interpolation and Boltzmann transport, 2 runs (8 atoms, 12 bands): 4 s (84 irreducible k-points) and 5 s (205 irreducible k-points) on 4 vCPUs (AMD EPYC).", "Together these used 43 vCPU-minutes."]}}